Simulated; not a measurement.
{"formula": "Na2PuO4", "space_group": "Pbam", "property": "magnetic ground state among collinear orders", "method": {"name": "r²SCAN", "program": "dft", "known_error": "On compounds of Ce, Yb and the actinides in our tests, it told rightly whether a magnet has a net moment or is an antiferromagnet in 29 of 41, and gave moments to 30 of 43 that have no magnetic order."}, "notes": ["The moments are spins alone, and a site's is that within a sphere whose radius is about 0.4 of its atom's shortest bond.", "A label such as O1 counts that element's sites, in the structure's order.", "The values with spin–orbit coupling rest on a further run, with no atom moved and the spins started along c. All the others leave it out. A small change in an actinide's spin doesn't show that the coupling matters little.", "A partly filled 5f shell has several states in r²SCAN, and a calculation can end in one that is up to 0.1 eV per atom above the lowest, with another gap and another ranking of the magnetic orders.", "The moments on plutonium are the spins alone, without the orbital moment, which opposes the spin and is usually as large or larger. The real moments on plutonium, and their order, may be quite different, or they may vanish.", "r²SCAN puts the filled 5f levels of plutonium too high and the empty ones too low, so the real gap may be much wider than r²SCAN's, as it was by 1.5 to 2 eV in our tests of three dioxides."], "caution": "Some of these results are doubtful; see the notes after them.", "structure": {"cell": {"a": 5.721, "b": 9.532, "c": 3.455}, "sites": [["Na", "4g", 0.0641, 0.3198, 0], ["Pu", "2b", 0, 0, 0.5], ["O", "4g", 0.2161, 0.0523, 0], ["O", "4h", 0.1356, 0.8208, 0.5]], "relaxed_in": "r²SCAN", "starting_structure": "a guess, made by putting other elements into another crystal's structure, and relaxing or resizing it with learned potentials"}, "values": {"magnetic_order": "ferromagnetic", "kind_of_order_is_decided_in_this_method": false, "net_moment_μB_per_formula_unit": 2.0, "magnetisation_T": 0.25, "site_moments_μB": {"Pu": 1.87, "O1": -0.08, "O2": -0.11}, "with_spin_orbit": {"sizes_of_spin_moments_μB": {"Pu": 1.71}, "net_spin_moment_μB_per_formula_unit": 1.87}, "without_it_on_the_same_k_points": {"sizes_of_spin_moments_μB": {"Pu": 1.87}, "net_spin_moment_μB_per_formula_unit": 2.0}, "list_of_orders": [{"order": "parallel spins", "energy_meV_per_magnetic_atom": 0}, {"order": "spins opposed in none of the Pu–Pu pairs at 3.46 Å, half at 5.56 Å and all at 5.72 Å", "energy_meV_per_magnetic_atom": 0.1}, {"order": "spins opposed in none of the Pu–Pu pairs at 3.46 Å, half at 5.56 Å and none at 5.72 Å", "energy_meV_per_magnetic_atom": 0.1}, {"order": "spins opposed in none of the Pu–Pu pairs at 3.46 Å, all at 5.56 Å and none at 5.72 Å", "energy_meV_per_magnetic_atom": 0.3}, {"order": "spins opposed in all of the Pu–Pu pairs at 3.46 Å, none at 5.56 Å and none at 5.72 Å", "energy_meV_per_magnetic_atom": 55}]}, "ground_state": {"method": "r²SCAN", "program": "dft", "energy_above_hull_meV_per_atom": 0}, "notes_on_the_results": {"notes": ["By their coarse meshes of k-points, the list's energies can be several meV off.", "The magnetic order is undecided, since the lowest states are too close to rank with confidence. One of them has opposed spins and no net moment, and the values are for another.", "This is the lowest state found from ten collinear starts. The list's distances and energies, per Pu, are from rougher runs with fewer k-points, on the structure relaxed from parallel spins. With the full k-points, and relaxed only where that promised a gain, the best other state (spins opposed in none of the pairs at 3.46 Å, all at 5.56 Å and none at 5.72 Å) lies 0.3 meV per Pu higher. The list leaves out further states, from +29 up."]}}